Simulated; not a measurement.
{"material": "amorphous SiO₂/largely crystalline HfO₂ with an oxide layer of 50% Mg and 50% U", "family": "dipole layers between amorphous silica and largely crystalline hafnia", "design": {"dopant": "U", "codopant": "Mg", "share": 50}, "added_cations_1e14_per_cm2": {"Mg": 3.63, "U": 3.63}, "method": "Learned potentials made this structure. NEP89 quenched the two films, and PET-MAD relaxed them, and then, with every mass set to 25 u, melted the middle of the stack at 5000 K, held it at 3200 K for 4.5 ps, cooled it to 1400 K in 9 ps and then to 100 K, and relaxed it. r²SCAN at 500 eV (PAW, Γ point, dipole correction) then relaxed it for up to 12 steps, towards 0.12 eV/Å. Atoms tagged 0 stayed where the potentials put them, and those tagged 2 moved as one body. The undoped stacks' and crystalline oxides' values were calculated beforehand in the DFT code, with the same PAW files. A threshold shift is the vacuum step of a blank, which is the same stack with a layer of HfO₂, less this stack's.", "check_against_measurements": "This method missed its check: for six elements, differences between mean shifts were 0.32 V off, where 0.25 was allowed and predicting no change gives 0.44. That supports a large change's direction, and not its size. The other quantities are unchecked. No measured shift was compared for U.", "limits": "There is no silicon channel, gate metal or fixed charge, and the layer was put at the interface by hand. The potentials have no explicit long-range electrostatics. PET-MAD's energies favour large dipoles more than r²SCAN's do, so it probably exaggerates differences between layers. The slab's free faces can set its gap. The melt's height is fixed by an assumed volume for each oxide, which the added thickness mostly repeats.", "note": "This is one small glass. Its step scatters from glass to glass by 0.6 to 1.2 V, depending on the layer, so only the mean of many is a prediction. A state's shares are as the DFT code divides it among the atoms, and another division would give other shares.", "zero_of_the_shifts": "The blank only adds HfO₂ to HfO₂, which should shift nothing, yet its vacuum step lies 0.26 ± 0.05 V from that of the stack with no layer, for an unknown cause. So the zero of these shifts is unsure by about that much, and those from the blank were mostly more negative than the measured ones.", "threshold_shift_of_all_cells_V": {"mean": -0.366, "standard_error": 0.068, "cells": 126, "mean_from_the_stack_with_no_layer": -0.092}, "r2SCAN": {"vacuum_step_hafnia_less_silica_eV": 0.456, "slab_gap_eV": 1.604, "highest_filled_state_shares": {"O": 0.95, "Si": 0.0, "Hf": 0.04, "Mg": 0.0, "U": 0.0}, "lowest_empty_state_shares": {"O": 0.1, "Si": 0.0, "Hf": 0.0, "Mg": 0.0, "U": 0.9}, "threshold_shift_V": -2.083, "largest_force_left_eV_per_angstrom": 0.096, "dopants": {"Mg": {"effective_coordination_number": 4.19, "oxygen_bond_angstrom": 2.049, "share_of_its_oxygens_on_Si": 0.25, "share_of_its_oxygens_on_Hf": 0.69}, "U": {"effective_coordination_number": 4.36, "oxygen_bond_angstrom": 1.998, "share_of_its_oxygens_on_Si": 0.11, "share_of_its_oxygens_on_Hf": 0.68}}, "Si_O_Si_bridges": 45, "oxygens_on_one_Si": 6, "O_O_bonds": 0}, "structure_from_the_learned_potentials": {"cell_angstrom": [10.5, 10.5, 29.0], "elements": "O O O Si O Si Si Si O O O O O O Si O Si Si O O O O O O Si O Si O O Si Si Si O Si O O O Si Si O O O O O O O O Si O O O Si O Si O O O O O O Si O Si O Si O Si O Si O Si O O O O O O O Hf O O O O O O Hf Hf Hf O Hf O Hf O O Hf O O O O O O O O O O Hf O O Hf O O O O Hf O Hf Hf O O O O Hf O Hf O O Hf O O O Hf Hf O O Hf Hf Hf Hf O Hf Hf O O Hf Mg Mg O U O Mg O O O O O O U O Mg O O O O O U O O U", "tags": "101000111111111001111000110001010101111100111011101011100000001001110000112112112122122211111222121211211222112211112222212112211111212222212221111111111111111111111111", "positions_angstrom": [[3.305, 6.283, 18.246], [4.009, 0.845, 5.654], [4.336, 3.667, 10.048], [4.506, 9.771, 5.769], [3.148, 3.468, 6.121], [2.521, 4.906, 6.718], [3.534, 5.02, 9.658], [8.358, 3.025, 8.933], [8.448, 9.692, 12.35], [2.214, 5.121, 10.559], [9.034, 4.643, 16.706], [0.791, 9.505, 11.702], [2.586, 7.459, 11.985], [9.954, 7.74, 12.965], [7.171, 10.497, 12.952], [4.399, 2.02, 8.014], [7.486, 9.611, 5.96], [7.576, 5.448, 11.433], [1.961, 1.981, 11.951], [5.8, 6.464, 14.318], [9.107, 5.743, 11.738], [7.993, 0.663, 5.819], [10.472, 0.589, 6.203], [8.596, 8.468, 5.546], [4.886, 10.335, 10.899], [6.642, 6.843, 11.535], [9.773, 7.464, 6.102], [3.448, 8.718, 5.058], [9.188, 4.302, 8.231], [5.178, 2.468, 9.342], [3.411, 1.947, 6.716], [10.02, 6.122, 13.035], [0.634, 7.739, 5.212], [0.878, 1.855, 13.088], [2.069, 1.305, 7.375], [0.608, 0.48, 13.917], [3.398, 9.701, 10.918], [9.765, 8.875, 11.832], [2.374, 5.832, 12.041], [6.707, 2.828, 8.946], [2.666, 6.396, 6.01], [0.243, 10.16, 8.599], [9.484, 8.445, 10.253], [4.446, 6.153, 10.333], [4.943, 1.417, 10.576], [9.349, 5.873, 6.029], [5.838, 9.708, 9.759], [2.094, 8.726, 11.082], [1.528, 8.131, 9.653], [8.902, 1.745, 8.097], [2.304, 6.573, 15.302], [9.834, 4.478, 6.743], [7.064, 5.309, 9.845], [8.398, 2.731, 12.025], [8.825, 2.84, 10.463], [1.863, 9.152, 6.898], [10.144, 7.732, 7.679], [6.03, 9.548, 5.187], [9.42, 3.087, 5.937], [0.948, 4.583, 6.891], [9.185, 1.55, 6.497], [3.348, 5.159, 8.075], [5.97, 6.544, 10.038], [7.209, 9.273, 7.523], [2.166, 7.961, 5.783], [7.426, 1.506, 12.429], [0.07, 8.583, 9.022], [7.388, 4.035, 12.24], [1.078, 0.036, 7.259], [4.611, 9.432, 7.366], [5.838, 8.989, 8.321], [5.655, 7.423, 8.709], [1.349, 2.905, 14.287], [4.153, 4.576, 16.214], [1.618, 4.501, 23.89], [5.169, 0.751, 16.456], [5.817, 6.215, 18.323], [4.057, 0.992, 23.94], [9.715, 1.002, 18.546], [1.005, 4.122, 16.284], [1.653, 2.754, 21.933], [0.444, 2.812, 18.487], [1.617, 1.001, 23.886], [6.87, 7.995, 23.891], [0.508, 0.948, 20.251], [5.495, 4.495, 22.417], [0.246, 4.497, 22.415], [8.163, 6.244, 23.515], [0.616, 6.242, 18.115], [7.072, 2.725, 19.807], [6.737, 10.341, 14.516], [4.552, 0.361, 14.686], [8.246, 8.126, 20.082], [4.06, 4.494, 23.941], [5.494, 0.993, 22.418], [9.308, 0.997, 23.942], [3.062, 8.022, 20.031], [1.655, 9.745, 21.932], [8.28, 0.982, 20.076], [9.31, 4.496, 23.94], [0.482, 4.628, 20.286], [3.01, 4.446, 19.908], [9.626, 2.748, 22.125], [8.477, 2.71, 18.287], [3.039, 1.034, 19.908], [8.161, 9.744, 23.516], [9.631, 9.749, 22.127], [4.378, 2.744, 22.127], [7.186, 9.763, 19.823], [0.567, 7.999, 20.24], [6.905, 6.246, 21.931], [9.629, 6.246, 22.121], [5.721, 7.985, 20.257], [4.519, 4.56, 18.484], [3.123, 9.512, 14.701], [2.842, 3.127, 15.875], [8.16, 2.746, 23.517], [4.38, 9.743, 22.124], [6.906, 9.74, 21.934], [6.869, 4.498, 23.887], [1.619, 7.994, 23.884], [4.53, 0.94, 18.468], [1.656, 6.242, 21.928], [1.913, 6.332, 19.754], [3.172, 2.75, 17.905], [4.38, 6.243, 22.124], [0.244, 0.999, 22.417], [0.554, 9.806, 18.203], [2.432, 1.073, 16.081], [5.709, 4.495, 20.266], [1.886, 9.72, 19.764], [1.939, 2.718, 19.805], [9.311, 7.994, 23.937], [5.72, 0.97, 20.22], [0.247, 7.995, 22.412], [5.498, 7.993, 22.417], [2.911, 6.243, 23.513], [2.91, 2.745, 23.516], [4.06, 7.993, 23.941], [7.128, 6.36, 19.846], [2.911, 9.742, 23.515], [6.903, 2.744, 21.934], [6.867, 0.994, 23.887], [4.495, 7.971, 18.508], [0.475, 6.297, 16.051], [3.457, 3.089, 12.501], [8.261, 2.633, 14.96], [4.137, 6.558, 14.972], [5.837, 9.689, 18.292], [9.728, 8.137, 18.742], [5.662, 2.756, 18.36], [10.22, 1.222, 16.445], [0.314, 8.455, 15.802], [4.68, 7.86, 16.396], [3.488, 5.082, 12.946], [9.842, 2.575, 12.804], [9.69, 4.608, 18.598], [9.76, 5.54, 14.503], [6.914, 10.193, 16.63], [8.651, 6.375, 18.463], [8.391, 9.96, 17.974], [3.261, 9.71, 18.156], [5.616, 10.138, 12.361], [8.208, 4.501, 20.093], [1.246, 10.088, 15.845], [3.991, 2.214, 14.22], [0.953, 5.537, 12.672], [9.888, 3.244, 15.422]]}, "structure_after_r2SCAN": {"cell_angstrom": [10.5, 10.5, 29.0], "elements": "O O O Si O Si Si Si O O O O O O Si O Si Si O O O O O O Si O Si O O Si Si Si O Si O O O Si Si O O O O O O O O Si O O O Si O Si O O O O O O Si O Si O Si O Si O Si O Si O O O O O O O Hf O O O O O O Hf Hf Hf O Hf O Hf O O Hf O O O O O O O O O O Hf O O Hf O O O O Hf O Hf Hf O O O O Hf O Hf O O Hf O O O Hf Hf O O Hf Hf Hf Hf O Hf Hf O O Hf Mg Mg O U O Mg O O O O O O U O Mg O O O O O U O O U", "tags": "101000111111111001111000110001010101111100111011101011100000001001110000112112112122122211111222121211211222112211112222212112211111212222212221111111111111111111111111", "positions_angstrom": [[3.129, 6.742, 18.022], [4.009, 0.845, 5.654], [4.313, 3.707, 10.04], [4.506, 9.771, 5.769], [3.148, 3.468, 6.121], [2.521, 4.906, 6.718], [3.513, 5.066, 9.662], [8.34, 3.039, 8.912], [8.418, 9.882, 12.271], [2.19, 5.221, 10.541], [8.925, 5.01, 16.521], [0.772, 9.668, 11.598], [2.613, 7.616, 11.941], [9.932, 7.945, 12.892], [7.129, 10.647, 12.912], [4.399, 2.02, 8.014], [7.486, 9.611, 5.96], [7.598, 5.578, 11.411], [1.889, 2.168, 11.824], [5.842, 6.759, 14.37], [9.131, 5.909, 11.63], [7.993, 0.663, 5.819], [10.472, 0.589, 6.203], [8.596, 8.468, 5.546], [4.885, 10.401, 10.85], [6.625, 6.938, 11.513], [9.773, 7.464, 6.102], [3.448, 8.718, 5.058], [9.188, 4.302, 8.231], [5.179, 2.53, 9.313], [3.411, 1.947, 6.716], [10.007, 6.338, 12.936], [0.634, 7.739, 5.212], [0.838, 2.069, 12.996], [2.069, 1.305, 7.375], [0.545, 0.705, 13.827], [3.375, 9.826, 10.823], [9.738, 9.064, 11.763], [2.37, 5.993, 12.004], [6.688, 2.908, 8.861], [2.666, 6.396, 6.01], [0.243, 10.16, 8.599], [9.441, 8.533, 10.219], [4.435, 6.188, 10.333], [5.002, 1.471, 10.526], [9.349, 5.873, 6.029], [5.837, 9.723, 9.742], [2.074, 8.855, 11.032], [1.509, 8.159, 9.644], [8.902, 1.745, 8.097], [2.305, 6.938, 15.096], [9.834, 4.478, 6.743], [7.062, 5.369, 9.84], [8.341, 2.869, 12.021], [8.746, 2.885, 10.449], [1.863, 9.152, 6.898], [10.144, 7.732, 7.679], [6.03, 9.548, 5.187], [9.42, 3.087, 5.937], [0.948, 4.583, 6.891], [9.185, 1.55, 6.497], [3.348, 5.159, 8.075], [5.954, 6.576, 10.043], [7.209, 9.273, 7.523], [2.166, 7.961, 5.783], [7.35, 1.664, 12.409], [0.05, 8.596, 9.018], [7.397, 4.201, 12.246], [1.078, 0.036, 7.259], [4.611, 9.432, 7.366], [5.838, 8.989, 8.321], [5.655, 7.423, 8.709], [1.321, 3.163, 14.141], [4.079, 4.965, 16.046], [1.422, 4.966, 23.694], [5.082, 1.162, 16.308], [5.639, 6.66, 18.123], [3.861, 1.457, 23.744], [9.538, 1.444, 18.384], [1.003, 4.525, 16.07], [1.457, 3.22, 21.738], [0.275, 3.264, 18.26], [1.421, 1.466, 23.691], [6.674, 8.461, 23.695], [0.33, 1.407, 20.043], [5.299, 4.961, 22.221], [0.05, 4.963, 22.219], [7.967, 6.71, 23.319], [0.449, 6.677, 17.932], [6.888, 3.162, 19.632], [6.686, 10.544, 14.464], [4.48, 0.656, 14.583], [8.075, 8.552, 19.899], [3.864, 4.959, 23.745], [5.298, 1.459, 22.222], [9.112, 1.462, 23.747], [2.894, 8.483, 19.826], [1.459, 10.211, 21.737], [8.106, 1.419, 19.9], [9.114, 4.961, 23.745], [0.304, 5.077, 20.087], [2.823, 4.899, 19.705], [9.43, 3.214, 21.929], [8.304, 3.136, 18.124], [2.861, 1.477, 19.709], [7.965, 10.209, 23.32], [9.435, 10.214, 21.931], [4.182, 3.209, 21.932], [7.019, 10.194, 19.67], [0.39, 8.459, 20.027], [6.709, 6.712, 21.736], [9.433, 6.712, 21.926], [5.542, 8.43, 20.06], [4.35, 5.01, 18.312], [3.01, 9.846, 14.573], [2.788, 3.497, 15.701], [7.964, 3.211, 23.322], [4.184, 10.208, 21.929], [6.71, 10.206, 21.738], [6.673, 4.963, 23.692], [1.423, 8.46, 23.688], [4.372, 1.396, 18.3], [1.46, 6.708, 21.733], [1.744, 6.791, 19.564], [3.014, 3.18, 17.726], [4.184, 6.709, 21.929], [0.048, 1.465, 22.222], [0.405, 10.259, 17.998], [2.391, 1.43, 15.948], [5.533, 4.957, 20.062], [1.717, 10.165, 19.582], [1.752, 3.168, 19.611], [9.115, 8.46, 23.741], [5.542, 1.432, 20.032], [0.051, 8.46, 22.217], [5.302, 8.459, 22.222], [2.715, 6.708, 23.317], [2.714, 3.211, 23.32], [3.864, 8.458, 23.745], [6.937, 6.81, 19.659], [2.715, 10.208, 23.319], [6.707, 3.21, 21.739], [6.671, 1.46, 23.692], [4.334, 8.42, 18.308], [0.506, 6.626, 15.898], [3.377, 3.277, 12.384], [8.189, 2.988, 14.868], [4.146, 6.918, 14.873], [5.66, 10.136, 18.155], [9.541, 8.558, 18.538], [5.491, 3.202, 18.176], [10.136, 1.621, 16.27], [0.323, 8.794, 15.69], [4.65, 8.375, 16.203], [3.479, 5.24, 12.887], [9.794, 2.778, 12.756], [9.495, 5.049, 18.429], [9.697, 5.813, 14.396], [6.775, 10.508, 16.512], [8.442, 6.802, 18.244], [8.257, 10.36, 17.821], [3.067, 10.144, 17.914], [5.595, 10.23, 12.312], [8.03, 4.957, 19.916], [1.228, 10.426, 15.784], [3.964, 2.484, 14.065], [0.943, 5.746, 12.623], [9.837, 3.57, 15.299]]}, "run_times": ["melt and quench of 2 cells with the learned potential PET-MAD, 64 runs (168 atoms): 2,465 to 4,937 s each on 4 vCPUs (AMD EPYC, Intel Xeon).", "r²SCAN relaxation, 128 runs (168 atoms): 427 to 2,432 s each on 16 vCPUs (AMD EPYC, Intel Xeon).", "HSE06 single point, 4 runs (168 atoms): 837 to 1,033 s each on 16 vCPUs (AMD EPYC)."]}